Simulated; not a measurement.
{"fragment": "CoCp(CO)2", "formula": "CoC7H5O2", "covered_by": "(Cp)*, 3 in the cell, or 2.0 a nm²", "abbreviations": {"Cp": "cyclopentadienyl, C5H5"}, "face": "CoSi₂(111)", "about": "Part of a network of reactions for the thermal atomic layer deposition of CoSi2 on itself. The slab was cut from the crystal at rev-vdW-DF2's lattice (a = 5.349 Å), and is 10.7 Å thick, with its lowest 50% of atoms held and Si outermost. In rev-vdW-DF2 it had the lowest surface energy of 18 endings of 9 low-index faces that aren't polar, each in its smallest cell, at chemical potentials midway between those of the film's equilibria with its two neighbouring solids. In rev-vdW-DF2's tests of this slab with Cl, CO and an adatom, a finer k-mesh than the energies' moved an energy of adsorption by up to 0.02 eV (1.6%), a wider cell (where the site was the same) by 0.01 eV (1.2%), and more held layers by 0.09 eV (7.5%), where the percentages are of those energies' mean size.", "method": "Plane-wave PAW DFT in our DFT code. rev-vdW-DF2 made the structures and vibrations, from starts that learned potentials proposed, and r²SCAN+rVV10, optB88-vdW and RPBE are single points on those structures. optB88-vdW is close kin to rev-vdW-DF2, so their agreement shows little. RPBE has no dispersion, so it binds large fragments too weakly, to the slab and to each other. A star marks what is adsorbed. Energies are electronic, with no zero-point energy unless they say so. PET-MAD ran with D3 dispersion. The slab is Co48Si96, with its lowest 72 atoms held, in a cell of 1.49 nm² by 32.5 Å, with a dipole correction. Its k-mesh is 2×2 shifted for structures and 3×3 shifted for energies, which are extrapolated from a Gaussian smearing of 0.2 eV. Each energy had a search for lower electronic states. rev-vdW-DF2's also tested for a magnet, and the other methods have spin only where it found one. In a bond or a structure the slab's atoms are marked (s) and the layer's (l), and z is from the slab's highest atom under the layer alone. Atoms count as bonded within 1.22 times the sum of their covalent radii plus 0.1 Å, and hollows of different stacking aren't told apart. Wavenumbers are with the slab held still, so by the reduced mass the stretch of a bond to one of its atoms is too low, by up to about half where that atom is much the lighter. The layer is held still too, so the stretch of a heavy atom's bond to one of its light atoms can be several times too low. The layer's copies are spectators, and whatever the equation names is added to them. Every structure has that same count, which stay whole on the slab but are arranged anew, and its energy is taken against the layer alone, as its own search arranged it, which needn't be the lowest way. What is added can squeeze the spectators into the rest of a small cell, which can cost more than on a wide face at this coverage. Only a metal atom that is added, bare or in a complex, may bond to spectators, and not if one of its ligands is their like. Any other bond to one counts as another species, and so as another step. Whether such a layer would form, or last at a process's temperature, isn't tested here.", "the_layer_alone_in_rev-vdW-DF2": {"copies_by_their_bonds": {"C to 1 Co and 1 Si (×2); C to 1 Si": 3}}, "known_errors": ["Against 9 binding energies of H, O and small molecules on Ru, Rh and Ir, derived from measurements, the mean absolute error was 0.33 eV (29% of the mean size) in rev-vdW-DF2, 0.49 (43%) in r²SCAN+rVV10, 0.33 (29%) in optB88-vdW and 0.29 (25%) in RPBE. In rev-vdW-DF2, all of them were too strong. RPBE's error is mostly that of NH₃ and two alkanes, which it binds too weakly or not at all. In rev-vdW-DF2, 7 differences between them of over 0.2 eV (0.61 on average) were 25% off, and 100% had the right sign. So rev-vdW-DF2 missed our pass mark (0.2 eV and 25%, with differences under 50% off and 85% right in sign). Trends between faces are barely tested. No measured case had a halogen, a precursor or a large ligand, or was on Mo or a compound.", "In all 26 whole reactions that were checked against tabulated enthalpies (of metal halides, carbonyls and RuO₄), all four methods put the way from the gaseous precursor to the film too far uphill, by a mean 1.6 to 1.9 eV a molecule (47% to 57% of the mean size). Their spread doesn't show this error, and how it's shared among the steps is unknown.", "That check is of clean faces. Among spectators only two values were checked, water's binding among O on Ru and CO's barrier to burning among O on Rh (with 0.44 of a layer, against the measured 0.5), and the mean absolute error was 0.18 eV (20% of the mean size) in rev-vdW-DF2, 0.33 (37%) in r²SCAN+rVV10, 0.18 (21%) in optB88-vdW and 0.27 (30%) in RPBE. These are too few for a pass.", "A lower arrangement may exist. A fragment that is no step's reactant has seldom had such a start.", "Of 161 random states and tops on covered faces, a search twice as long from another seed found one lower by over 0.1 eV for 29 (18%), by 1.12 eV at most, and only a higher one for 25. It found one for 1 of the 2 that had none.", "In 14 random cases with no spin in the narrower cells, VASP's r²SCAN+rVV10 gave the saddles' heights over their two ends within 0.008 eV of this program's on average (1.0% of their mean size), and 0.04 eV at worst."], "search": "The learned potential PET-MAD relaxed 56 starts, and then 48 changes to the lowest. The starts brought the free molecule down onto the layer or into a hole in it, or took its poses from the clean face, so a lower form may lie behind a barrier. Another learned potential relaxed the lowest again. DFT relaxed 6 of the proposed structures.", "reaction": "CoCp(CO)2(g) → CoCp(CO)2*", "its_energy_eV": {"covered": {"rev-vdW-DF2": -1.21, "r²SCAN+rVV10": -1.33, "optB88-vdW": -1.36, "RPBE": 0.48, "range": "1.84 eV, 168% of their mean size (0.15 eV without RPBE)", "signs": "differ, but only by RPBE's"}, "clean": {"rev-vdW-DF2": -1.32, "r²SCAN+rVV10": -1.62, "optB88-vdW": -1.33, "RPBE": 0.05}}, "rise_from_the_clean_face_eV": {"rev-vdW-DF2": 0.11, "r²SCAN+rVV10": 0.29, "optB88-vdW": -0.03, "RPBE": 0.43, "range": "0.46 eV, 214% of their mean size (0.32 eV without RPBE)", "signs": "too near zero to tell"}, "entrance": "PET-MAD pressed the molecule through the layer onto the slab and lifted it off in several ways, and DFT relaxed only the highest point of the lowest one or two, with the height of its centre held and springs that keep its bonds from stretching far, which can raise it. A point whose layer then moved by over 0.8 Å is passed over, so the easiest way in may be lower. It lay 4.3 Å from the slab, and at 0.04 eV against the free molecule in rev-vdW-DF2. So no clear barrier over the gas was seen, but the potential may hide one further in.", "in_rev-vdW-DF2": {"bonded": "Co to 1 Co and 1 Si; C to 1 Co", "bonded_on_the_clean_face": "Co to 1 Co and 1 Si; C to 1 Co", "bonds_to_the_slab_Å": {"Co1–Si(s)": [2.39], "Co1–Co(s)": [2.67], "C12–Co(s)": [1.81]}, "own_bonds_Å": {"Co1–C2": 2.12, "Co1–C4": 2.16, "C2–C4": 1.43, "Co1–C6": 2.12, "C4–C6": 1.41, "Co1–C8": 2.1, "C6–C8": 1.45, "Co1–C10": 2.12, "C2–C10": 1.43, "C8–C10": 1.42, "Co1–C12": 2.07, "C12–O13": 1.19, "Co1–C14": 1.72, "C14–O15": 1.16}, "bader_charge_e": -0.4, "bader_charges_e": {"Co1": 0.5, "C2": -0.14, "C4": -0.07, "C6": -0.09, "C8": -0.1, "C10": -0.1, "C12": 0.64, "O13": -1.14, "C14": 0.91, "O15": -1.15}, "work_function_eV": {"the_layer_alone": 4.05, "with_it": 3.84}, "wavenumbers_cm-1": "59 66 69 97 103 106 125 156 168 226 304 326 345 368 421 456 502 525 566 570 580 803 815 818 822 841 893 906 990 1015 1049 1055 1116 1250 1341 1343 1405 1427 1720 1950 3089 3121 3133 3142 3160", "to_the_nearest_spectators_Å": ["H11–H(l) 2.17", "O15–H(l) 2.45", "O15–H(l) 2.52"], "structure_Å": "Co1 0.00 0.00 2.27; C2 -1.76 -1.08 2.77; H3 -2.59 -1.20 2.08; C4 -1.60 -0.03 3.72; H5 -2.28 0.81 3.86; C6 -0.36 -0.19 4.36; H7 0.08 0.47 5.10; C8 0.26 -1.39 3.83; H9 1.23 -1.79 4.12; C10 -0.62 -1.94 2.87; H11 -0.46 -2.84 2.27; C12 -0.80 1.80 1.64; O13 -1.15 2.64 2.41; C14 1.56 0.70 2.50; O15 2.58 1.11 2.86; Co(s) -0.62 1.16 -0.05; Si(s) 0.57 -0.85 0.12; H(l) 1.55 -3.53 1.80; H(l) 4.87 1.09 1.97; H(l) 2.27 3.61 2.86"}, "run_times": ["a search for a fragment's layers with the learned potential PET-MAD (244 atoms): 6,794 s on 16 vCPUs (AMD EPYC).", "anneals by molecular dynamics, and relaxations with a learned potential, and not DFT (174 atoms): 115 s on one shared H100.", "relaxations with a learned potential, and not DFT, 2 runs (174 to 189 atoms): 2 to 3 s each on one shared H100.", "rev-vdW-DF2 relaxation of a slab in our DFT code, 11 runs (174 to 189 atoms): 118 to 2,167 s each on 16 vCPUs (AMD EPYC, Intel Xeon).", "rev-vdW-DF2 single point on a slab in our DFT code, with a search for lower electronic states, 6 runs (174 to 189 atoms): 64 to 1,659 s each on 16 vCPUs (AMD EPYC, Intel Xeon).", "a search for a fragment's poses with the learned potential PET-MAD (159 atoms): 2,742 s on 16 vCPUs (AMD EPYC).", "a search for a fragment's poses among spectators with the learned potential PET-MAD (189 atoms): 2,494 s on 16 vCPUs (AMD EPYC).", "r²SCAN+rVV10 single point on a slab in our DFT code, with a search for lower electronic states, 3 runs (174 to 189 atoms): 509 to 1,278 s each on 16 vCPUs (AMD EPYC, Intel Xeon).", "optB88-vdW single point on a slab in our DFT code, with a search for lower electronic states, 3 runs (174 to 189 atoms): 122 to 317 s each on 16 vCPUs (AMD EPYC, Intel Xeon).", "RPBE single point on a slab in our DFT code, with a search for lower electronic states, 3 runs (174 to 189 atoms): 110 to 234 s each on 16 vCPUs (AMD EPYC, Intel Xeon).", "rev-vdW-DF2 force constants of an adsorbate by finite differences in our DFT code, 3 runs (189 atoms): 996 to 3,297 s each on 16 vCPUs (AMD EPYC, Intel Xeon).", "rev-vdW-DF2 relaxation with a molecule's height held in our DFT code, with the learned potential PET-MAD choosing the steps, 2 runs (189 atoms): 412 to 1,009 s each on 16 vCPUs (Intel Xeon)."]}